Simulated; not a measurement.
{"formula": "Ca2As2O7", "space_group": "C2/m", "property": "Bader charges", "method": {"name": "r²SCAN, with Bader's analysis of the density", "program": "our DFT code", "known_error": "In our tests on over 100 crystals, our DFT code's and VASP's mean charges of an element differed by 0.01 e in the median, and by about 0.3 e at most, in perchlorates, where our DFT code's match a calculation with all the electrons."}, "notes": ["A Bader charge is not an oxidation state: in a salt it's usually smaller, and in an alloy it also counts how the atoms share the space.", "Our own script averages the atoms' charges, and gives any maximum of the density on a bond between two like atoms of a non-metal or metalloid to those atoms.", "The remaining notes are on the crystal's structure and ground state.", "A real form can lie above another if it is made at high pressure or temperature. DFT can also misrank two forms, as r²SCAN puts rutile above anatase, and hcp Co above bcc.", "The gap in r²SCAN is typically 20 to 30% too narrow, by our tests."], "caution": "The crystal's structure or ground state is in some doubt; see the notes after the results.", "values": {"mean_charges_e": {"Ca": 1.66, "As": 2.89, "O": -1.3}, "mean_basin_volumes_Å3": {"Ca": 12.4, "As": 7.5, "O": 17.0}}, "structure": {"cell": {"a": 7.064, "b": 9.321, "c": 4.909, "beta": 101.5}, "sites": [["Ca", "4g", 0, 0.3067, 0], ["As", "4i", 0.226, 0, 0.4092], ["O", "2c", 0, 0, 0.5], ["O", "4i", 0.381, 0, 0.7135], ["O", "8j", 0.234, 0.1494, 0.2236]], "relaxed_in": "r²SCAN", "starting_structure": "a calculated one from the Materials Project"}, "ground_state": {"method": "r²SCAN", "program": "our DFT code", "energy_above_hull_meV_per_atom": 9, "magnetic_order": "none"}, "notes_on_the_results": {"notes": ["The remaining notes are on the crystal's structure and ground state.", "The crystal lies 9 meV per atom above another structure of this formula, one built by analogy with a form of Ca₂V₂O₇, in space group P-1."]}, "run_times": {"this_property": ["Our DFT code, r²SCAN single point with Bader charges (11 atoms, 256 k-points): 9 s on 4 vCPUs (AMD EPYC)."]}}